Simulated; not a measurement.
{"formula": "HfPtZn2", "space_group": "Cmcm", "property": "Bader charges", "method": {"name": "r²SCAN, with Bader's analysis of the density", "program": "our DFT code", "known_error": "In our tests on over 100 crystals, our DFT code's and VASP's mean charges of an element differed by 0.01 e in the median, and by about 0.3 e at most, in perchlorates, where our DFT code's match a calculation with all the electrons."}, "notes": ["A Bader charge is not an oxidation state: in a salt it's usually smaller, and in an alloy it also counts how the atoms share the space.", "Our own script averages the atoms' charges, and gives any maximum of the density on a bond between two like atoms of a non-metal or metalloid to those atoms.", "Electrons between the atoms, as in an electride, count as an atom's unless the density has a maximum there.", "The values leave out spin–orbit coupling."], "structure": {"cell": {"a": 5.569, "b": 11.038, "c": 4.213}, "sites": [["Hf", "4c", 0, 0.2084, 0.25], ["Pt", "4c", 0, 0.6404, 0.25], ["Zn", "8g", 0.234, 0.9377, 0.25]], "relaxed_in": "r²SCAN", "starting_structure": "a calculated one from the Open Quantum Materials Database"}, "values": {"mean_charges_e": {"Hf": 1.8, "Pt": -1.75, "Zn": -0.02}, "mean_basin_volumes_Å3": {"Hf": 13.5, "Pt": 23.3, "Zn": 14.0}}, "ground_state": {"method": "r²SCAN", "program": "our DFT code", "energy_above_hull_meV_per_atom": 18, "magnetic_order": "none"}, "run_times": {"this_property": ["Our DFT code, r²SCAN single point with Bader charges (8 atoms, 720 k-points): 41 s on 4 vCPUs (AMD EPYC)."]}}